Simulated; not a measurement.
{"formula": "W2Fe", "space_group": "I4/mcm", "property": "plasma frequency and Fermi velocity", "method": {"name": "r²SCAN", "program": "The DFT code and BoltzTraP2 26.3.1", "known_error": "In our tests on 28 metals, its plasma frequencies missed the measured ones by 13% in the median and were mostly too high, most of all in the magnets Fe and FeSn, at 1.7 and 2.6 times the measured."}, "notes": ["BoltzTraP2 interpolated the bands from 550 irreducible k-points. The sums over the Fermi surface are at 300 K, without spin–orbit coupling. The plasma frequency is Drude's, unscreened. All electrons are taken to have one mean free path λ, which isn't calculated. Correlations that make electrons heavier are left out.", "The remaining notes are on the crystal's structure and ground state.", "r²SCAN puts the magnetic metals Cr, Fe and Co too low in energy beside many of their compounds, so one that has been made can seem unstable, most of all where that element is among its competing phases."], "caution": "The crystal's structure or ground state is in some doubt; see the notes after the results.", "structure": {"cell": {"a": 5.899, "c": 4.848}, "sites": [["W", "8h", 0.1606, 0.6606, 0], ["Fe", "4a", 0, 0, 0.25]], "relaxed_in": "r²SCAN", "starting_structure": "a calculated one from the Alexandria database"}, "values": {"plasma_frequency_eV": 2.99, "rms_fermi_velocity_1e5_m_per_s": 2.76, "resistivity_times_mean_free_path_1e-16_ohm_m2": 15.7, "lowest_plasma_frequency_eV": 2.95, "highest_plasma_frequency_eV": 3.06, "resistivity_times_mean_free_path_along_best_axis_1e-16_ohm_m2": 15.6, "resistivity_times_mean_free_path_along_worst_axis_1e-16_ohm_m2": 15.8}, "ground_state": {"method": "r²SCAN", "program": "dft", "energy_above_hull_meV_per_atom": 263, "magnetic_order": "none"}, "notes_on_the_results": {"notes": ["The plasma frequency is 2.95 eV in the ab plane and 3.06 along c, with a root mean square of 2.99. On their own k-mesh, these sums have 0.63 states per eV and atom at the Fermi level.", "The resistivity times λ is 15.8 × 10⁻¹⁶ Ω m² in the ab plane and 15.6 along c, with a harmonic mean of 15.7.", "The remaining notes are on the crystal's structure and ground state.", "Another structure of this formula, one built by analogy with a form of W₂Os, in space group P4_2/mnm, lies 123 meV per atom below the crystal."]}, "run_times": {"this_property": ["r²SCAN single point with band energies, 4 runs (6 atoms, 8×8×8 k-mesh): from 12 s (bands at 94 k-points) to 35 s (bands at 320 k-points) on 4 vCPUs (Intel Xeon), summing to 1.8 min.", "r²SCAN single point with band energies (6 atoms, 8×8×8 k-mesh, bands at 550 k-points): 9 s on 16 vCPUs (Intel Xeon).", "BoltzTraP2, band interpolation and Boltzmann transport, 3 runs (6 atoms, 6 bands): from 5 s (94 irreducible k-points) to 6 s (244 irreducible k-points) on 4 vCPUs (AMD EPYC), summing to 16 s.", "Together these used 10 vCPU-minutes."]}}